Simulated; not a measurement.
{"formula": "MnPd5Pt2", "space_group": "Pbam", "property": "orbital make-up of the electronic states", "method": {"name": "r²SCAN, with Löwdin's projections of the states", "program": "our DFT code", "known_error": "In our tests on 61 crystals, our DFT code and VASP agreed within 0.05 eV on a centre and 1 point on a share nine times in ten, but another choice of orbitals often changes a share by 10 to 60% of itself, and typically moves a centre by 0.1 eV, or by 0.3 for an early metal's d and 0.7 for a metal's p."}, "notes": ["Our DFT code projects the states on free atoms' orbitals, made orthogonal by Löwdin's method, and our own script averages over energy, so counts and shares are approximate.", "A shell's centre is the mean energy of the middle 80% of its filled states, over all its element's atoms, and its marks are the means around their 10% and 90% points. Its count includes its share of the bonds, so a formally empty shell has one too.", "Energies are from the Fermi level, and states are counted down to −12 eV. A shell may have gaps between its marks, so its centre is a mean and needn't be a level. Weight in a distant band can pull a mark far out, and the centre too.", "Densities of states are of both spins, and are converged to about 5%, except beside narrow peaks and in dips. Those at the Fermi level are averaged over about 0.1 eV, so beside a steep edge they take in its tail.", "The rest of the states lies in shells that aren't named, such as most elements' outer s, or in no orbital, as between the atoms. Most metals' empty p shells aren't projected on, so their neighbours' counts and shares take in part of that weight.", "These states are calculated without spin–orbit coupling, which would split Pt 5d.", "The remaining notes are on the crystal's structure and ground state.", "r²SCAN can give a metal moments that are too large, or that the real one lacks, and can choose the wrong order."], "structure": {"cell": {"a": 5.506, "b": 11.045, "c": 3.929}, "sites": [["Mn", "2a", 0, 0, 0], ["Pd", "2c", 0, 0.5, 0], ["Pd", "4g", 0.0082, 0.2465, 0], ["Pd", "4h", 0.244, 0.8762, 0.5], ["Pt", "4h", 0.2538, 0.124, 0.5]], "relaxed_in": "r²SCAN", "starting_structure": "a calculated one from the Alexandria database"}, "values": {"filled_shells": {"Mn 3d": {"electrons_per_atom": 5.4, "centre_eV": -2.85, "lower_mark_eV": -4.8, "upper_mark_eV": -1.0}, "Pd 4d": {"electrons_per_atom": 9.3, "centre_eV": -2.7, "lower_mark_eV": -4.9, "upper_mark_eV": -0.6}, "Pt 5d": {"electrons_per_atom": 9.0, "centre_eV": -2.97, "lower_mark_eV": -5.1, "upper_mark_eV": -0.6}}, "states_at_the_fermi_level_per_eV_per_atom": 1.23, "mean_states_per_eV_per_atom_in_ranges_from_the_fermi_level": {"−1.5 to 0 eV": 1.54, "−0.3 to 0 eV": 1.44, "0 to 0.3 eV": 0.84, "0 to 1.5 eV": 0.44}, "shares_at_the_fermi_level_percent": {"Pd 4d": 63, "Pt 5d": 28, "Mn 3d": 2, "the rest": 7}, "states_at_the_fermi_level_per_eV_per_atom_of_its_element": {"Mn 3d": 0.21, "Pd 4d": 1.24, "Pt 5d": 1.37}}, "ground_state": {"method": "r²SCAN", "program": "our DFT code", "energy_above_hull_meV_per_atom": 11, "magnetic_order": "antiferromagnetic"}, "notes_on_the_results": {"notes": ["Within 1.5 eV of the Fermi level the density of states, per eV and atom and averaged over about 0.1 eV, is highest (1.78) at the lower end of that range. Within 1.5 eV of the Fermi level it is lowest (0.23) at +0.75 eV."]}, "run_times": {"this_property": ["Our DFT code, r²SCAN single point with density of states (32 atoms, 144 k-points, 612-point k-mesh for the density of states, spin-polarised): 22 min on 16 vCPUs (AMD EPYC)."]}}